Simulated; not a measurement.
{"formula": "Ba8Y4CuW3O24", "space_group": "I4/mmm", "property": "electric field gradients and quadrupole couplings", "method": {"name": "r²SCAN+U (U = 3 eV on Cu and 3 eV on W)", "program": "dft", "known_error": "In our tests on 74 crystals, none a known magnet or with a U, 83 quadrupole couplings lay typically 10% from the measured ones, but small ones can be far off, and in four salts with nearly degenerate d orbitals Fe's Mössbauer splittings were mostly 1.6 to 3 times too large."}, "notes": ["The gradients are for atoms at rest. Vzz is the tensor's principal value of largest size. A coupling is the size of eQVzz/h, for the isotope's tabulated quadrupole moment Q (Stone, IAEA, INDC(NDS)-0833, 2021). A site's number counts its element's sites in the structure's order.", "Spin–orbit coupling is left out, which can move the gradients at and beside W. In our tests it moved some heavy elements' by next to nothing, and Bi's in Bi₂Se₃ by over half.", "We haven't compared a gradient at W1 and W2 with measurement, so the known error doesn't cover it.", "The gradients are those of the magnetic state, whose order, uneven filling of the orbitals or slight distortion can give a site a gradient or an asymmetry that the structure's symmetry forbids. Where it makes a site's atoms differ, the largest is given. An NQR line leaves out the hyperfine field of that order, which would split it.", "The remaining notes are on the crystal's structure and ground state.", "In our tests on ten oxides and oxychlorides of divalent Cu, the gap in r²SCAN with a U missed measured ones by 0.4 eV on average, and was from 1.0 too narrow to 0.4 too wide.", "r²SCAN+U can choose the wrong magnetic order, or give one to a crystal that really has none."], "caution": "Some of these results are doubtful; see the notes after them.", "structure": {"cell": {"a": 8.377, "c": 17.075}, "sites": [["Ba", "16m", 0.2318, 0.2318, 0.1182], ["Y", "4c", 0, 0.5, 0], ["Y", "4e", 0, 0, 0.2578], ["Cu", "2a", 0, 0, 0], ["W", "2b", 0, 0, 0.5], ["W", "4d", 0, 0.5, 0.25], ["O", "4e", 0, 0, 0.1349], ["O", "4e", 0, 0, 0.3887], ["O", "8g", 0, 0.5, 0.1355], ["O", "8i", 0.2428, 0, 0], ["O", "8j", 0.2693, 0.5, 0], ["O", "16n", 0, 0.2712, 0.2535]], "relaxed_in": "r²SCAN+U (U = 3 eV on Cu and 3 eV on W)", "starting_structure": "a calculated one from the Materials Project"}, "values": {"sites": {"Ba": {"Vzz_1e21_V_per_m2": -4.49, "asymmetry": 0.22, "isotope": "137Ba", "quadrupole_coupling_size_MHz": 25.6, "highest_NQR_line_MHz": 12.9}, "Y1": {"Vzz_1e21_V_per_m2": -12.7, "asymmetry": 0.48}, "Y2": {"Vzz_1e21_V_per_m2": -10.8, "asymmetry": 0.0}, "Cu": {"Vzz_1e21_V_per_m2": -21.8, "asymmetry": 0.0, "Vzz_axis": "along c", "isotope": "63Cu", "quadrupole_coupling_size_MHz": 116, "highest_NQR_line_MHz": 58.0}, "W1": {"Vzz_1e21_V_per_m2": -12.5, "asymmetry": 0.0}, "W2": {"Vzz_1e21_V_per_m2": 12.0, "asymmetry": 0.0}, "O1": {"Vzz_1e21_V_per_m2": -2.67, "asymmetry": 0.0, "isotope": "17O", "quadrupole_coupling_size_MHz": 1.65, "highest_NQR_line_MHz": 0.496}, "O2": {"Vzz_1e21_V_per_m2": -0.66, "asymmetry": 0.0, "isotope": "17O", "quadrupole_coupling_size_MHz": 0.406, "highest_NQR_line_MHz": 0.122}, "O3": {"Vzz_1e21_V_per_m2": -1.87, "asymmetry": 0.82, "isotope": "17O", "quadrupole_coupling_size_MHz": 1.16, "highest_NQR_line_MHz": 0.315}, "O4": {"Vzz_1e21_V_per_m2": 1.22, "asymmetry": 0.81, "isotope": "17O", "quadrupole_coupling_size_MHz": 0.753, "highest_NQR_line_MHz": 0.205}, "O5": {"Vzz_1e21_V_per_m2": 0.85, "asymmetry": 0.44, "isotope": "17O", "quadrupole_coupling_size_MHz": 0.528, "highest_NQR_line_MHz": 0.153}, "O6": {"Vzz_1e21_V_per_m2": -0.55, "asymmetry": 0.81, "isotope": "17O", "quadrupole_coupling_size_MHz": 0.341, "highest_NQR_line_MHz": 0.093}}}, "ground_state": {"method": "r²SCAN+U", "program": "dft", "energy_above_hull_meV_per_atom": 19, "magnetic_order": "antiferromagnetic"}, "notes_on_the_results": {"notes": ["By Löwdin's projections, Cu's d orbitals hold 9.27 electrons, and dxy + dx²−y² − (dxz + dyz)/2 − dz² is −0.66, with z along the axis of Vzz. These counts move charge from anions to cations, so they compare only between sites with like neighbours, and to about 0.03 electron. A positive imbalance makes Vzz more positive, but uneven p orbitals, which aren't counted, often outweigh it.", "Where the asymmetry is near 1, Vzz's sign and axis say little.", "The remaining notes are on the crystal's structure and ground state.", "The electrons with a U may settle in several states, and this is the lowest that a search found in this cell."]}, "run_times": {"this_property": ["r²SCAN+U single point with electric field gradients (80 atoms, 64 k-points, spin-polarised): 4.2 min on 16 vCPUs (AMD EPYC).", "r²SCAN+U single point (80 atoms, 64 k-points, spin-polarised): 2.2 min on 32 vCPUs (AMD EPYC).", "Together these used 2.3 vCPU-hours."]}}